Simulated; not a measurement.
{"material": "amorphous SiO₂/largely crystalline HfO₂ with an oxide layer of 75% Ta and 25% Nb", "family": "dipole layers between amorphous silica and largely crystalline hafnia", "design": {"dopant": "Ta", "codopant": "Nb", "share": 25}, "added_cations_1e14_per_cm2": {"Nb": 1.81, "Ta": 5.44}, "method": "Learned potentials made this structure. NEP89 quenched the two films, and PET-MAD relaxed them, and then, with every mass set to 25 u, melted the middle of the stack at 5000 K, held it at 3200 K for 4.5 ps, cooled it to 1400 K in 9 ps and then to 100 K, and relaxed it. r²SCAN at 500 eV (PAW, Γ point, dipole correction) then relaxed it for up to 12 steps, towards 0.12 eV/Å. Atoms tagged 0 stayed where the potentials put them, and those tagged 2 moved as one body. The undoped stacks' and crystalline oxides' values were calculated beforehand in the DFT code, with the same PAW files. A threshold shift is the vacuum step of a blank, which is the same stack with a layer of HfO₂, less this stack's.", "check_against_measurements": "This method missed its check: for six elements, differences between mean shifts were 0.32 V off, where 0.25 was allowed and predicting no change gives 0.44. That supports a large change's direction, and not its size. The other quantities are unchecked. No measured shift was compared for Nb.", "limits": "There is no silicon channel, gate metal or fixed charge, and the layer was put at the interface by hand. The potentials have no explicit long-range electrostatics. PET-MAD's energies favour large dipoles more than r²SCAN's do, so it probably exaggerates differences between layers. The slab's free faces can set its gap. The melt's height is fixed by an assumed volume for each oxide, which the added thickness mostly repeats.", "note": "This is one small glass. Its step scatters from glass to glass by 0.6 to 1.2 V, depending on the layer, so only the mean of many is a prediction. A state's shares are as the DFT code divides it among the atoms, and another division would give other shares.", "zero_of_the_shifts": "The blank only adds HfO₂ to HfO₂, which should shift nothing, yet its vacuum step lies 0.26 ± 0.05 V from that of the stack with no layer, for an unknown cause. So the zero of these shifts is unsure by about that much, and those from the blank were mostly more negative than the measured ones. This layer's mean shift is negative from the blank and positive from the stack with no layer, so the calculation doesn't show which way it moves a threshold.", "threshold_shift_of_all_cells_V": {"mean": -0.196, "standard_error": 0.076, "cells": 127, "mean_from_the_stack_with_no_layer": 0.067}, "r2SCAN": {"vacuum_step_hafnia_less_silica_eV": -0.569, "slab_gap_eV": 3.066, "highest_filled_state_shares": {"Si": 0.0, "O": 0.96, "Hf": 0.04, "Ta": 0.0, "Nb": 0.0}, "lowest_empty_state_shares": {"Si": 0.01, "O": 0.34, "Hf": 0.02, "Ta": 0.32, "Nb": 0.31}, "threshold_shift_V": -1.452, "largest_force_left_eV_per_angstrom": 0.11, "dopants": {"Nb": {"effective_coordination_number": 4.8, "oxygen_bond_angstrom": 1.913, "share_of_its_oxygens_on_Si": 0.5, "share_of_its_oxygens_on_Hf": 0.2}, "Ta": {"effective_coordination_number": 4.76, "oxygen_bond_angstrom": 1.915, "share_of_its_oxygens_on_Si": 0.22, "share_of_its_oxygens_on_Hf": 0.63}}, "Si_O_Si_bridges": 42, "oxygens_on_one_Si": 12, "O_O_bonds": 0}, "structure_from_the_learned_potentials": {"cell_angstrom": [10.5, 10.5, 30.0], "elements": "Si O O Si O O Si O O O O O O O O O O O Si Si O Si O O O O Si Si O O Si O O Si Si O Si O Si Si O O O O Si Si O O O O O O O Si Si O O O Si Si Si O O Si O O O Si O O O Si O Hf Hf O Hf O O O Hf O O Hf O O O O O O Hf Hf Hf O O O O Hf O Hf Hf O O Hf Hf O O Hf O Hf Hf O Hf O Hf O Hf O O O O O Hf O O Hf O O O Hf O O O O O O O O O O O Hf O Hf O Ta O O O O O O O Ta Ta Nb Nb O Ta O O O O O O O O Ta Ta O O O", "tags": "1101100101110010011011110110010001000101000001111001001000110110100010101112221221122122211212112222111212211222211211112211221211212112212211121111111111111111111111111111", "positions_angstrom": [[4.053, 9.932, 11.639], [3.826, 6.725, 9.94], [6.627, 9.704, 5.584], [6.222, 0.867, 13.118], [8.566, 5.581, 12.312], [6.718, 4.893, 7.777], [4.509, 2.993, 8.49], [5.887, 2.911, 9.325], [7.6, 8.615, 7.875], [2.098, 1.135, 18.595], [6.041, 6.402, 11.516], [5.302, 0.428, 11.87], [5.556, 5.339, 5.44], [1.045, 4.351, 6.101], [3.761, 9.895, 10.065], [8.348, 3.036, 8.441], [1.243, 9.675, 5.714], [7.51, 4.585, 10.368], [0.144, 8.135, 12.169], [0.204, 8.68, 6.491], [4.337, 8.369, 11.962], [5.998, 3.618, 14.238], [2.803, 0.037, 12.509], [0.491, 9.011, 10.826], [4.457, 6.346, 7.56], [7.296, 4.469, 14.586], [5.024, 7.451, 10.794], [7.862, 9.688, 6.66], [9.864, 2.401, 6.404], [10.277, 3.456, 10.822], [4.021, 10.445, 8.6], [7.293, 3.114, 5.992], [2.915, 6.08, 5.467], [0.638, 2.358, 9.903], [3.371, 5.82, 8.622], [4.822, 3.277, 6.911], [7.117, 3.914, 9.021], [8.7, 9.61, 9.846], [1.555, 5.878, 6.356], [7.565, 5.986, 11.13], [3.652, 4.265, 9.04], [3.831, 10.454, 5.48], [1.917, 5.953, 7.938], [3.85, 1.557, 8.69], [6.113, 4.17, 6.439], [2.04, 1.532, 12.515], [6.055, 8.462, 9.98], [3.07, 2.191, 13.645], [5.428, 0.471, 14.49], [1.891, 1.73, 6.333], [5.171, 9.845, 7.618], [1.873, 2.015, 10.974], [8.015, 0.734, 7.149], [0.844, 2.901, 6.837], [8.351, 9.362, 13.774], [9.223, 9.119, 5.982], [2.683, 10.059, 7.764], [0.941, 3.118, 8.451], [10.306, 9.723, 9.514], [7.61, 8.458, 9.467], [2.395, 0.167, 6.278], [1.1, 8.418, 13.422], [7.629, 0.094, 12.994], [8.362, 2.306, 6.97], [0.101, 0.847, 9.508], [4.749, 7.971, 5.561], [0.517, 7.113, 6.099], [4.431, 6.442, 5.946], [8.196, 7.069, 10.086], [0.293, 8.938, 8.098], [6.404, 2.458, 13.187], [5.069, 9.499, 6.019], [9.924, 9.918, 19.292], [6.972, 2.377, 20.591], [1.947, 3.033, 17.457], [3.738, 9.143, 22.74], [4.855, 7.394, 23.029], [6.22, 0.391, 24.502], [4.321, 0.354, 16.716], [3.736, 5.648, 22.741], [4.853, 0.393, 23.027], [2.889, 7.024, 16.674], [5.32, 3.815, 20.897], [7.519, 9.137, 24.13], [3.738, 2.145, 22.739], [9.921, 0.706, 17.067], [8.988, 5.64, 22.741], [6.264, 2.137, 22.543], [8.663, 0.387, 24.552], [8.517, 8.681, 17.57], [0.929, 10.209, 17.899], [2.27, 9.141, 24.134], [9.458, 3.917, 18.926], [3.414, 3.895, 24.553], [9.948, 5.919, 18.975], [5.206, 7.359, 20.772], [8.663, 3.886, 24.551], [4.852, 3.896, 23.027], [8.668, 7.389, 24.558], [7.515, 2.136, 24.128], [3.205, 0.486, 15.052], [3.328, 9.294, 18.778], [2.673, 6.273, 19.692], [2.267, 2.144, 24.129], [2.368, 7.953, 14.894], [0.971, 3.894, 24.503], [8.989, 9.137, 22.74], [4.216, 0.727, 18.824], [1.71, 9.665, 15.994], [10.107, 7.389, 23.032], [10.103, 3.888, 23.028], [1.018, 9.132, 22.55], [7.518, 5.638, 24.13], [1.186, 3.983, 18.982], [8.198, 0.292, 18.477], [3.419, 7.396, 24.56], [0.914, 5.532, 20.457], [7.458, 0.36, 20.452], [3.892, 2.709, 17.949], [5.41, 3.13, 15.701], [6.266, 9.135, 22.546], [6.226, 7.389, 24.503], [6.123, 5.558, 20.273], [7.7, 4.25, 20.11], [6.221, 3.892, 24.501], [2.267, 5.644, 24.133], [5.759, 7.941, 16.631], [1.014, 2.137, 22.545], [0.913, 8.136, 18.283], [9.439, 7.857, 19.427], [6.265, 5.639, 22.545], [4.794, 0.369, 20.736], [1.016, 5.638, 22.547], [10.242, 3.686, 16.93], [7.824, 8.155, 20.424], [3.413, 0.395, 24.552], [8.987, 2.136, 22.737], [7.253, 8.774, 14.829], [0.976, 7.388, 24.508], [0.972, 0.393, 24.502], [7.267, 0.445, 16.581], [6.149, 9.185, 20.448], [6.011, 9.851, 18.462], [10.103, 0.388, 23.028], [7.642, 3.847, 17.25], [5.746, 3.468, 17.553], [10.106, 4.619, 14.137], [0.673, 1.3, 13.359], [8.712, 6.154, 16.051], [9.084, 8.396, 12.682], [4.766, 4.445, 13.603], [8.719, 2.077, 19.217], [2.557, 4.131, 15.856], [5.926, 9.82, 16.098], [2.683, 7.589, 18.4], [10.293, 1.11, 15.134], [10.363, 4.811, 12.235], [8.98, 2.329, 14.948], [2.929, 4.395, 14.06], [9.557, 9.968, 14.678], [7.306, 6.485, 18.588], [6.078, 1.998, 18.781], [0.052, 7.326, 20.961], [0.399, 6.543, 11.746], [2.735, 6.21, 14.002], [1.648, 4.147, 12.666], [1.597, 1.637, 15.903], [7.496, 7.263, 16.971], [8.937, 4.278, 15.611], [10.171, 4.015, 20.915], [3.895, 9.106, 14.725], [5.281, 5.017, 18.408]]}, "structure_after_r2SCAN": {"cell_angstrom": [10.5, 10.5, 30.0], "elements": "Si O O Si O O Si O O O O O O O O O O O Si Si O Si O O O O Si Si O O Si O O Si Si O Si O Si Si O O O O Si Si O O O O O O O Si Si O O O Si Si Si O O Si O O O Si O O O Si O Hf Hf O Hf O O O Hf O O Hf O O O O O O Hf Hf Hf O O O O Hf O Hf Hf O O Hf Hf O O Hf O Hf Hf O Hf O Hf O Hf O O O O O Hf O O Hf O O O Hf O O O O O O O O O O O Hf O Hf O Ta O O O O O O O Ta Ta Nb Nb O Ta O O O O O O O O Ta Ta O O O", "tags": "1101100101110010011011110110010001000101000001111001001000110110100010101112221221122122211212112222111212211222211211112211221211212112212211121111111111111111111111111111", "positions_angstrom": [[4.224, 9.892, 11.592], [3.903, 6.68, 9.952], [6.627, 9.704, 5.584], [6.495, 0.821, 12.941], [8.811, 5.592, 12.156], [6.718, 4.893, 7.777], [4.509, 2.993, 8.49], [5.887, 2.913, 9.318], [7.6, 8.615, 7.875], [2.404, 1.328, 18.328], [6.195, 6.422, 11.528], [5.515, 0.345, 11.746], [5.556, 5.339, 5.44], [1.045, 4.351, 6.101], [3.814, 9.86, 10.048], [8.348, 3.036, 8.441], [1.243, 9.675, 5.714], [7.516, 4.56, 10.375], [0.373, 8.104, 12.063], [0.204, 8.68, 6.491], [4.438, 8.334, 11.94], [6.318, 3.61, 13.922], [3.01, 0.059, 12.467], [0.631, 9.066, 10.766], [4.457, 6.346, 7.56], [7.616, 4.476, 14.25], [5.121, 7.398, 10.79], [7.862, 9.688, 6.66], [9.864, 2.401, 6.404], [10.374, 3.377, 10.812], [4.021, 10.445, 8.6], [7.293, 3.114, 5.992], [2.915, 6.08, 5.467], [0.709, 2.317, 9.869], [3.371, 5.82, 8.622], [4.822, 3.277, 6.911], [7.117, 3.914, 9.021], [8.751, 9.581, 9.859], [1.555, 5.878, 6.356], [7.697, 5.976, 11.082], [3.652, 4.265, 9.04], [3.831, 10.454, 5.48], [1.917, 5.953, 7.938], [3.85, 1.557, 8.69], [6.113, 4.17, 6.439], [2.266, 1.57, 12.347], [6.117, 8.434, 9.971], [3.34, 2.265, 13.386], [5.731, 0.52, 14.342], [1.891, 1.73, 6.333], [5.171, 9.845, 7.618], [2.04, 1.967, 10.799], [8.015, 0.734, 7.149], [0.844, 2.901, 6.837], [8.643, 9.338, 13.666], [9.223, 9.119, 5.982], [2.683, 10.059, 7.764], [0.941, 3.118, 8.451], [10.346, 9.727, 9.503], [7.665, 8.438, 9.456], [2.395, 0.167, 6.278], [1.358, 8.388, 13.285], [7.864, -0.013, 12.827], [8.362, 2.306, 6.97], [0.114, 0.845, 9.466], [4.749, 7.971, 5.561], [0.517, 7.113, 6.099], [4.431, 6.442, 5.946], [8.269, 7.028, 9.98], [0.293, 8.938, 8.098], [6.736, 2.405, 12.923], [5.069, 9.499, 6.019], [10.297, 9.961, 19.016], [7.327, 2.509, 20.246], [2.239, 3.16, 17.119], [4.11, 9.285, 22.39], [5.227, 7.537, 22.679], [6.592, 0.534, 24.151], [4.609, 0.518, 16.498], [4.108, 5.79, 22.391], [5.225, 0.536, 22.676], [3.219, 7.034, 16.431], [5.697, 3.972, 20.538], [7.891, 9.279, 23.78], [4.11, 2.288, 22.389], [10.337, 0.782, 16.868], [9.36, 5.783, 22.391], [6.636, 2.28, 22.193], [9.035, 0.53, 24.202], [8.887, 8.774, 17.26], [1.368, 10.248, 17.708], [2.642, 9.284, 23.784], [9.84, 4.026, 18.645], [3.786, 4.038, 24.203], [10.307, 6.01, 18.638], [5.536, 7.505, 20.39], [9.035, 4.028, 24.2], [5.225, 4.038, 22.677], [9.04, 7.532, 24.208], [7.887, 2.279, 23.777], [3.504, 0.534, 14.825], [3.536, 9.511, 18.45], [3.07, 6.396, 19.44], [2.64, 2.286, 23.779], [2.722, 7.968, 14.676], [1.344, 4.036, 24.153], [9.362, 9.279, 22.39], [4.479, 0.934, 18.565], [2.048, 9.727, 15.769], [10.479, 7.531, 22.682], [10.475, 4.031, 22.677], [1.391, 9.275, 22.2], [7.89, 5.78, 23.78], [1.558, 4.141, 18.652], [8.63, 0.395, 18.174], [3.791, 7.538, 24.21], [1.294, 5.673, 20.124], [7.816, 0.47, 20.1], [4.192, 2.898, 17.649], [5.718, 3.214, 15.403], [6.638, 9.278, 22.196], [6.598, 7.532, 24.153], [6.522, 5.717, 19.926], [8.074, 4.373, 19.789], [6.594, 4.034, 24.151], [2.639, 5.786, 23.783], [6.04, 8.043, 16.514], [1.386, 2.28, 22.195], [1.319, 8.154, 18.026], [9.746, 7.904, 19.085], [6.638, 5.781, 22.195], [5.149, 0.508, 20.43], [1.388, 5.78, 22.197], [10.574, 3.739, 16.636], [8.135, 8.217, 20.101], [3.786, 0.537, 24.201], [9.359, 2.279, 22.387], [7.592, 8.745, 14.772], [1.348, 7.531, 24.158], [1.344, 0.536, 24.152], [7.641, 0.539, 16.316], [6.504, 9.318, 20.124], [6.271, 10.001, 18.145], [10.476, 0.53, 22.678], [7.946, 3.951, 16.932], [6.016, 3.607, 17.254], [10.467, 4.627, 13.936], [0.888, 1.395, 13.161], [9.038, 6.227, 15.683], [9.323, 8.304, 12.616], [5.107, 4.408, 13.212], [9.064, 2.194, 18.892], [2.862, 4.206, 15.489], [6.214, 9.935, 16.023], [3.111, 7.688, 18.137], [10.569, 1.178, 14.941], [10.604, 4.832, 12.085], [9.237, 2.372, 14.738], [3.275, 4.464, 13.703], [9.862, 10.014, 14.49], [7.734, 6.588, 18.216], [6.38, 2.15, 18.466], [0.383, 7.437, 20.62], [0.638, 6.564, 11.543], [3.186, 6.294, 13.703], [1.974, 4.266, 12.326], [1.912, 1.7, 15.626], [7.846, 7.398, 16.583], [9.185, 4.324, 15.381], [10.561, 4.136, 20.578], [4.22, 9.154, 14.545], [5.642, 5.202, 18.066]]}, "run_times": ["melt and quench of 2 cells with the learned potential PET-MAD, 64 runs (172 atoms): 3,466 to 6,627 s each on 4 vCPUs (AMD EPYC, Intel Xeon).", "r²SCAN relaxation, 128 runs (172 atoms): 137 to 808 s each on 16 vCPUs (AMD EPYC, Intel Xeon).", "HSE06 single point, 4 runs (172 atoms): 474 to 618 s each on 16 vCPUs (AMD EPYC)."]}